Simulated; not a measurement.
{"formula": "FeTiO3", "space_group": "P1", "property": "the elastic constants, and the bulk, shear and Young's moduli", "method": {"name": "small strains, starting from the crystal as relaxed in PBE+U (U = 3.5 eV on Fe)", "program": "our DFT code", "run_in": "PBE+U", "as_run": ["Our DFT code strained the relaxed crystal, in PBE+U."], "by_quantity": ["elastic constant C₁₁, elastic constant C₁₂, elastic constant C₁₃, elastic constant C₃₃, elastic constant C₄₄, elastic constant C₆₆: PBE+U; in the listed cell's axes, as a mean over any domains of the calculated P-1 structure"], "in_general": "The cell is strained slightly along each independent direction, its atoms are relaxed, and the elastic constants are read from the stresses, in the ground state's own method and magnetic order. The moduli are Hill's means for a dense polycrystal at 0 K. They say how a perfect crystal gives at first, and nothing of when it yields or breaks. Our DFT code, VASP or ABINIT gives the forces and stresses, and our own scripts fit the constants to them. Outside our DFT code they also relax the atoms, and they correct VASP's stress for its cutoff."}, "notes": ["Our DFT code strained the relaxed crystal, in PBE+U."], "values": {"bulk_modulus_in_GPa": 162, "shear_modulus_in_GPa": 57, "Young's_modulus_in_GPa": 153}, "structure": {"cell": {"a": 5.111, "b": 5.142, "c": 5.577, "alpha": 63.35, "beta": 89.96, "gamma": 60.27}, "sites": [["Fe", "1a", 0, 0, 0], ["Fe", "1a", 0.2949, 0.4194, 0.8723], ["Ti", "1a", 0.5049, 0.9995, 0.5006], ["Ti", "1a", 0.7929, 0.4204, 0.3715], ["O", "1a", 0.0915, 0.2228, 0.2062], ["O", "1a", 0.2152, 0.1956, 0.6793], ["O", "1a", 0.4335, 0.4892, 0.1967], ["O", "1a", 0.5995, 0.5467, 0.6648], ["O", "1a", 0.7116, 0.8739, 0.2051], ["O", "1a", 0.8674, 0.9353, 0.6649]], "relaxed_in": "PBE+U (U = 3.5 eV on Fe)", "starting_structure": "a measured one from the Crystallography Open Database"}, "notes_on_the_results": {"notes": ["Elastic constants in GPa (atoms relaxed under strains of about 1%, x along a and y in the plane of a and b): C₁₁ = 279, C₁₂ = 150, C₁₃ = 104, C₂₂ = 275, C₂₃ = 99.7, C₃₃ = 227, C₄₄ = 44.3, C₅₅ = 40.4, C₆₆ = 69.0, C₁₄ = 6.4, C₁₅ = −6.9, C₁₆ = 6.9, C₂₄ = 9.7, C₂₅ = 2.3, C₂₆ = 3.6, C₃₄ = 4.7, C₃₅ = −4.0, C₃₆ = 2.3, C₄₅ = 0.1, C₄₆ = 4.5, C₅₆ = −2.6.", "A polycrystal, by Hill's mean: bulk modulus 162 GPa, shear modulus 57.0 GPa, Young's modulus 153 GPa, Poisson's ratio 0.34."]}, "run_times": {"this_calculation": ["Our DFT code, PBE+U relaxation in a fixed cell for the elastic constants, 13 runs (20 atoms, 90 k-points, spin-polarised): from 22 s (1 step) to 4.8 min (7 steps) on 16 vCPUs, summing to 43 min."]}}